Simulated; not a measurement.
{"step": "SiH4* + Cl* → SiH3* + HCl*", "face": "CoSi₂(111)", "about": "Part of a network of reactions for the thermal atomic layer deposition of CoSi2 on itself. The slab was cut from the crystal at rev-vdW-DF2's lattice (a = 5.349 Å), and is 10.7 Å thick, with its lowest 50% of atoms held and Si outermost. In rev-vdW-DF2 it had the lowest surface energy of 18 endings of 9 low-index faces that aren't polar, each in its smallest cell, at chemical potentials midway between those of the film's equilibria with its two neighbouring solids. In rev-vdW-DF2's tests of this slab with Cl, CO and an adatom, a finer k-mesh than the energies' moved an energy of adsorption by up to 0.02 eV (1.6%), a wider cell (where the site was the same) by 0.01 eV (1.2%), and more held layers by 0.09 eV (7.5%), where the percentages are of those energies' mean size.", "method": "Plane-wave PAW DFT in our DFT code. rev-vdW-DF2 made the structures and vibrations, from starts that learned potentials proposed, and r²SCAN+rVV10, optB88-vdW and RPBE are single points on those structures. optB88-vdW is close kin to rev-vdW-DF2, so their agreement shows little, and RPBE has no dispersion, so it binds large fragments too weakly. A star marks what is adsorbed. Each fragment is alone in its cell on a clean face, where a film that grows is crowded and rough. Energies are electronic, with no zero-point energy unless they say so. The slab is Co36Si72, with its lowest 54 atoms held, in a cell of 1.12 nm² by 30 Å, with a dipole correction. Its k-mesh is 2×2 shifted for structures and 3×3 shifted for energies, which are extrapolated from a Gaussian smearing of 0.2 eV. Each energy had a search for lower electronic states. rev-vdW-DF2's also tested for a magnet, and the other methods have spin only where it found one. Wavenumbers are with the slab held still, so by the reduced mass the stretch of a bond to one of its atoms is too low, by up to about half where that atom is much the lighter. Reactants and products are each at their lowest found, and apart, from runs that aren't among those timed here. For a metal complex that any cycle doses, a whole silane, H2, O2, O3 and N2O, that is only among the forms in which it lands from the gas. Atoms count as bonded within 1.22 times the sum of their covalent radii plus 0.1 Å, and hollows of different stacking aren't told apart.", "search": "The learned potential PET-MAD began 18 scans and 40 guesses with the bonds half made, and refined the lowest, which it also tried at 24 other places. Another learned potential climbed from 32 copies of the lowest tops. DFT tried 3 of the lowest paths, and a lower one may exist. Moves between sites and conformers are taken to be faster than the step. One calculator jumped between all these structures, which is the likely cause of any warning on its trajectory's energy.", "known_errors": ["Against 15 barriers of small molecules on Ru, Rh, Ir and NiAl, derived from measurements (three are those of functionals that match molecular beams, one of them RPBE), the mean absolute error was 0.41 eV (46% of the mean size) in rev-vdW-DF2, 0.50 (55%) in r²SCAN+rVV10, 0.35 (39%) in optB88-vdW and 0.16 (18%) in RPBE. On average rev-vdW-DF2 put the 7 from the gas 0.56 eV (77%) too low, the 5 splittings on the surface 0.29 eV (31%) too low and the 3 recombinations 0.28 eV (22%) too high. In rev-vdW-DF2, 29 differences between them of over 0.2 eV (0.87 on average) were 58% off, and 86% had the right sign. So rev-vdW-DF2 missed our pass mark (0.2 eV and 25%, with differences under 50% off and 85% right in sign). RPBE met it. Trends between faces are barely tested. No measured case had a halogen, a precursor or a large ligand, or was on Mo or a silicide.", "A random 162 steps were searched again on PET-MAD alone, about three times as hard and from another seed. In rev-vdW-DF2 its top was over 0.1 eV lower (about 14% of a typical barrier) in 24, and that much higher in 11. Only 10 of the lower ones were converged saddles that lead to the products, and those were at most 0.5 eV lower.", "As a test of the program alone, VASP made r²SCAN+rVV10 single points on the same structures for 1099 steps of smaller fragments without spin. Its barriers differed from our DFT code's by a mean 0.004 eV (0.6% of their mean size), and by at most 0.03."], "outcome": "On the lowest proposed path DFT couldn't converge this step's saddle, so the barrier is only an estimate, which may be too high or too low. The top is no stationary point: DFT relaxed it with its reacting coordinates held where PET-MAD's path was highest, and with springs on any other bond within the adsorbate that was about to part. ", "reaction_energy_eV": {"rev-vdW-DF2": 0.05, "r²SCAN+rVV10": 0.07, "optB88-vdW": 0.16, "RPBE": -0.01, "range": "0.17 eV, of values near zero (0.11 eV without RPBE)", "signs": "too near zero to tell"}, "in_rev-vdW-DF2": {"apart": {"SiH4*": "no bond to the slab", "Cl*": "Cl to 1 Co and 1 Si", "HCl*": "no bond to the slab", "SiH3*": "Si to 1 Co and 3 Si"}, "at_the_top": {"bonds_to_the_slab_Å": {"Si1–Si(s)": [2.36]}, "own_bonds_Å": {"Si1–H2": 1.49, "Si1–H3": 1.49, "Si1–H4": 1.5, "H5–Cl6": 1.31}, "bader_charge_e": 0.08, "bader_charges_e": {"Si1": 2.07, "H2": -0.64, "H3": -0.64, "H4": -0.65, "H5": 0.25, "Cl6": -0.33}, "work_function_eV": {"clean": 5.15, "with_it": 5.31}, "largest_move_of_a_slab_atom_Å": 0.04, "wavenumbers_cm-1": "22 26 51 61 98 224 248 275 311 475 481 818 895 899 2129 2149 2159 2516", "structure_Å": "Si1 0.00 0.00 2.32; H2 0.09 1.34 2.97; H3 -1.14 -0.78 2.90; H4 1.28 -0.75 2.51; H5 -2.66 1.52 2.01; Cl6 -3.23 1.69 3.18; Si(s) -0.32 0.26 0.00"}}, "notes": ["SiH4* is taken as it lands from the gas, with no full bond from its Si to the slab. A form with one may be much lower, and may be the one in which it lands on another face."], "run_times": ["a search for a fragment's poses with the learned potential PET-MAD (113 atoms): 238 s on 16 vCPUs (AMD EPYC).", "a search for a step's saddles with the learned potential PET-MAD (114 atoms): 4,359 s on 16 vCPUs (AMD EPYC).", "rev-vdW-DF2 search for a saddle and its ends in our DFT code, with the learned potential PET-MAD choosing the steps (114 atoms): 6,128 s on 16 vCPUs (AMD EPYC).", "rev-vdW-DF2 relaxation of a slab in our DFT code (108 atoms): 32 s on 16 vCPUs (AMD EPYC).", "rev-vdW-DF2 single point on a slab in our DFT code, with a search for lower electronic states, 3 runs (108 to 114 atoms): 27 to 418 s each on 16 vCPUs (AMD EPYC).", "r²SCAN+rVV10 single point on a slab in our DFT code, with a search for lower electronic states, 2 runs (108 to 114 atoms): 159 to 183 s each on 16 vCPUs (AMD EPYC).", "optB88-vdW single point on a slab in our DFT code, with a search for lower electronic states, 2 runs (108 to 114 atoms): 43 to 78 s each on 16 vCPUs (AMD EPYC).", "RPBE single point on a slab in our DFT code, with a search for lower electronic states, 2 runs (108 to 114 atoms): 38 to 50 s each on 16 vCPUs (AMD EPYC).", "searches for saddles and their ends with a learned potential, and not DFT (114 atoms): 6 s on one shared H100.", "rev-vdW-DF2 force constants of an adsorbate by finite differences in our DFT code (114 atoms): 511 s on 16 vCPUs (AMD EPYC)."]}